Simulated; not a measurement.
{"formula": "Tl2CdMnCl6", "space_group": "R-3", "property": "magnetic ground state among collinear orders", "method": {"name": "r²SCAN+U+rVV10 (U = 1.7 eV on Mn)", "program": "dft", "known_error": "On oxides and halides with a U in our tests, it told rightly whether a magnet has a net moment or is an antiferromagnet in 158 of 184, missed measured ordered moments by 0.3 μB on average, and gave an order to 10 of 11 that really have none. Its competing phases and elements may have used any of our builds. Put on one zero, their energies agreed within 0.13 meV per atom in nine of ten, but about one magnetic run in fifty ended in another state."}, "notes": ["The moments are spins alone, and a site's is that within a sphere whose radius is about 0.4 of its atom's shortest bond.", "The values with spin–orbit coupling rest on a further run, with no atom moved and the spins started along c. All the others leave it out.", "In our tests on five chlorides and bromides, the gap in r²SCAN with a U was up to 1.5 eV too narrow."], "caution": "Some of these results are doubtful; see the notes after them.", "values": {"magnetic_order": "antiferromagnetic", "kind_of_order_is_decided_in_this_method": true, "net_moment_μB_per_formula_unit": 0.0, "site_moments_μB": {"Mn": [4.46, -4.46]}, "with_spin_orbit": {"sizes_of_spin_moments_μB": {"Mn": 4.46}}, "without_it_on_the_same_k_points": {"sizes_of_spin_moments_μB": {"Mn": 4.46}}, "list_of_orders": [{"order": "the ground state's order (spins opposed in 2/3 of the Mn–Mn pairs at 7.08 Å)", "energy_meV_per_magnetic_atom": -6.6}, {"order": "spins opposed in all of the Mn–Mn pairs at 7.08 Å", "energy_meV_per_magnetic_atom": -5.0}, {"order": "spins opposed in 1/3 of the Mn–Mn pairs at 7.08 Å", "energy_meV_per_magnetic_atom": -4.3}, {"order": "parallel spins", "energy_meV_per_magnetic_atom": 0}]}, "structure": {"cell": {"a": 7.205, "c": 17.186}, "sites": [["Tl", "6c", 0, 0, 0.2513], ["Cd", "3a", 0, 0, 0], ["Mn", "3b", 0, 0, 0.5], ["Cl", "18f", 0.0072, 0.4468, 0.2491]], "relaxed_in": "r²SCAN+U+rVV10 (U = 1.7 eV on Mn)", "starting_structure": "a calculated one from the Alexandria database"}, "ground_state": {"method": "r²SCAN+U+rVV10", "program": "dft", "energy_above_hull_meV_per_atom": 25}, "notes_on_the_results": {"notes": ["By their coarse meshes of k-points, the list's energies can be several meV off.", "Spins are opposed in 2/3 of the Mn–Mn pairs at 7.08 Å and in 2/3 at 7.21 Å. The spins form alternating (012) layers, 5.0 Å apart. With its spins parallel, the net moment is 5.00 μB per formula unit, which counts the spin outside the spheres too.", "This is the lowest state found from four collinear starts. The list's distances and energies, per Mn, are from rougher runs with fewer k-points, on the structure relaxed from parallel spins. With the two compared states relaxed and with the full k-points, this state lies 6.7 meV per Mn below parallel spins."]}}